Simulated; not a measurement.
{"formula": "Ba2ScSnO6", "space_group": "Fm-3m", "property": "plasma frequency and Fermi velocity", "method": {"name": "r²SCAN", "program": "The DFT code and BoltzTraP2 26.3.1", "known_error": "In our tests on 28 metals, its plasma frequencies missed the measured ones by 13% in the median and were mostly too high, most of all in the magnets Fe and FeSn, at 1.7 and 2.6 times the measured."}, "notes": ["BoltzTraP2 interpolated the bands from 56 irreducible k-points. The sums over the Fermi surface are at 300 K, without spin–orbit coupling. The plasma frequency is Drude's, unscreened. All electrons are taken to have one mean free path λ, which isn't calculated. Correlations that make electrons heavier are left out.", "These are the figures of the magnetic order that is given, and can change much with that order.", "The remaining notes are on the crystal's structure and ground state.", "r²SCAN can give a metal moments that are too large, or that the real one lacks, and can choose the wrong order."], "caution": "The crystal's structure or ground state is in some doubt; see the notes after the results.", "values": {"plasma_frequency_eV": 1.64, "rms_fermi_velocity_1e5_m_per_s": 1.56, "resistivity_times_mean_free_path_1e-16_ohm_m2": 31.8, "spin_polarisation_of_current_percent": -100}, "structure": {"cell": {"a": 8.316}, "sites": [["Ba", "8c", 0.25, 0.25, 0.25], ["Sc", "4a", 0, 0, 0], ["Sn", "4b", 0.5, 0.5, 0.5], ["O", "24e", 0.2522, 0, 0]], "relaxed_in": "r²SCAN", "starting_structure": "a calculated one from the Alexandria database"}, "ground_state": {"method": "r²SCAN", "program": "dft", "energy_above_hull_meV_per_atom": 24, "magnetic_order": "ferromagnetic"}, "notes_on_the_results": {"notes": ["The mean plasma frequency is 0.02 eV for the majority spin and 1.64 eV for the minority spin, which add in squares. In these sums the two spins have 0.00 and 0.60 states per eV and atom. With one relaxation time, the current's spin polarisation is 100%, in favour of the minority spin.", "The remaining notes are on the crystal's structure and ground state.", "The crystal's carriers and moments are those of holes in its anions' p bands. A functional without exact exchange spreads such holes too far, and so can a hybrid on the same symmetric structure. A real crystal would probably trap them, on single anions or in bonds between two, and not be a magnetic metal."]}, "run_times": {"this_property": ["r²SCAN single point with band energies (10 atoms, 9×9×9 k-mesh, bands at 29 k-points, spin-polarised): 15 s on 4 vCPUs (AMD EPYC).", "r²SCAN single point with band energies, 2 runs (10 atoms, 9×9×9 k-mesh, spin-polarised): 9 s (bands at 56 k-points) and 14 s (bands at 320 k-points) on 16 vCPUs (AMD EPYC).", "BoltzTraP2, band interpolation and Boltzmann transport, 2 runs (10 atoms, 12 bands): 5 s (29 irreducible k-points) and 5 s (56 irreducible k-points) on 4 vCPUs (Intel Xeon).", "Together these used 7.8 vCPU-minutes."]}}